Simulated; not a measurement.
{"formula": "Fr2NaGaCl6", "space_group": "Fm-3m", "property": "relaxed structure and formation energy", "method": {"name": "r²SCAN+rVV10", "program": "dft", "known_error": "On compounds with a large volume per atom in our tests, it missed measured formation enthalpies by 0.06 eV per atom and volumes by 1.7% on average."}, "notes": ["A learned potential took the relaxation's first steps, and DFT finished it. No distortion of lower symmetry was looked for, except any that an order of spins or orbitals brings, so the crystal may be unstable against one.", "The values with spin–orbit coupling rest on a further run, with no atom moved. All the others leave it out.", "The hull is built from a list of measured and predicted phases of these elements, in the same method. Most of those were relaxed by a learned potential and then loosely by DFT, which in a few left the potential's cell as it was.", "Our list of phases has no other structure of this formula, so none was compared.", "Nearly all the compounds of Fr from which the hull is built are copies of like elements' compounds, so a missing competing phase is likelier than usual.", "Francium has no stable isotope, so this crystal is radioactive.", "The gap of a halide in r²SCAN+rVV10 is typically 25 to 35% too narrow, by our tests."], "structure": {"cell": {"a": 10.334}, "sites": [["Fr", "8c", 0.25, 0.25, 0.25], ["Na", "4a", 0, 0, 0], ["Ga", "4b", 0.5, 0.5, 0.5], ["Cl", "24e", 0.2692, 0, 0]], "relaxed_in": "r²SCAN+rVV10", "before_relaxation": {"source": "a guess, made by putting other elements into another crystal's structure, with its cell estimated from like compounds, by learned potentials and a fit to DFT's volumes", "space_group": "Fm-3m", "cell": {"a": 10.461}, "sites": [["Fr", "8c", 0.25, 0.25, 0.25], ["Na", "4a", 0, 0, 0], ["Ga", "4b", 0.5, 0.5, 0.5], ["Cl", "24e", 0.2694, 0, 0]]}}, "values": {"formation_energy_eV_per_atom": -1.968, "energy_above_hull_meV_per_atom": 10, "band_gap_eV": 3.36, "gap_is_direct": true, "least_direct_gap_eV": 3.36, "density_g_per_cm3": 4.52, "volume_Å3_per_atom": 27.59, "magnetic_order": "none", "formation_energy_with_spin_orbit_eV_per_atom": -1.967, "band_gap_with_spin_orbit_eV": 3.34, "least_direct_gap_with_spin_orbit_eV": 3.34, "dimensions_of_bonding": 3, "is_polar": false, "nearest_neighbours_Å": {"Ga–Cl": 2.38, "Na–Cl": 2.78, "Fr–Cl": 3.66}, "neighbours": {"Fr": "12 Cl at 3.66 Å [FrCl₁₂ cuboctahedron]", "Na": "6 Cl at 2.78 Å [NaCl₆ octahedron]", "Ga": "6 Cl at 2.38 Å [GaCl₆ octahedron]", "Cl": "1 Ga at 2.38 Å, 1 Na at 2.78 Å and 4 Fr at 3.66 Å"}, "lowest_mixture_of_other_formulas": [{"formula": "FrGaCl4", "space_group": "Pnma", "share_of_atoms": 0.6, "formation_energy_eV_per_atom": -1.826, "structure_is_by_analogy": true}, {"formula": "FrCl", "space_group": "Pm-3m", "share_of_atoms": 0.2, "formation_energy_eV_per_atom": -2.266, "structure_is_by_analogy": true}, {"formula": "NaCl", "space_group": "Fm-3m", "share_of_atoms": 0.2, "formation_energy_eV_per_atom": -2.147, "structure_is_from": "the Materials Project"}], "energy_above_that_mixture_meV_per_atom": 10}, "notes_on_the_results": {"notes": ["Through its 6 Cl, Na shares corners with 6 Ga. Through its 6 Cl, Ga shares corners with 6 Na. That count leaves out Fr.", "The formation energy is relative to bcc Fr (a calculated form, as the solid has never been made), bcc Na, α-Ga and Cl₂ molecules.", "The relaxed crystal is itself among the listed phases, one built by analogy with a form of Cs₂NaGaCl₆.", "No moments survive from a start with parallel spins.", "The band gap is direct, at Γ."]}, "run_times": {"relaxation_and_ground_state": ["The learned potential PET-MAD, first guess at the structure, which DFT may not use (10 atoms): 9 s on 4 vCPUs (AMD EPYC).", "r²SCAN+rVV10 single point, 3 runs (10 atoms): from 19 s (3×3×3 k-mesh) to 55 s (3×3×3 k-mesh, spin-polarised) on 4 vCPUs (Intel Xeon), summing to 1.7 min.", "r²SCAN+rVV10 relaxation (10 atoms, 3×3×3 k-mesh, 4 steps): 69 s on 4 vCPUs (Intel Xeon).", "r²SCAN+rVV10 single point with band energies, 2 runs (10 atoms, 4×4×4 k-mesh): 21 s (bands at 2 k-points) and 32 s (bands at 20 k-points) on 4 vCPUs (Intel Xeon).", "r²SCAN+rVV10+SOC single point with band energies (10 atoms, 3×3×3 k-mesh, bands at 7 k-points): 38 s on 16 vCPUs (Intel Xeon).", "Together these used 26 vCPU-minutes."]}}